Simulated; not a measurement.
{"subject": "Diffusion of one Pd adatom on bare tetragonal W₂N(001), of the β-Mo₂N type", "series": ["Adatoms on bare tetragonal W₂N(001), of the β-Mo₂N type, in which the adatom changes", "Pd adatoms on bare faces of compounds and semiconductors, in which the substrate changes"], "substrate": "The cell has W₆₄N₃₂ and one adatom, in 12.10 × 12.10 Å at 90°, and is 21.8 Å high. The slab was cut from the bulk crystal, with 4 atomic layers. The lowest 2 are held at the bulk's places. The best arrangements from annealing with the learned potential PET-MAD-S were at most 0.01 eV lower in DFT. Its lattice constants are r²SCAN+rVV10's. This ordered crystal is a model of the cubic phase, whose N atoms are disordered. So a structure in which the slab's atoms have moved far can count some of that gain as binding. The clean slab was relaxed in each semilocal method, also from one random shake, which found nothing lower by over 0.02 eV.", "method": {"rev-vdW-DF2": "Plane-wave PAW in the DFT code, with a cutoff of 510 eV (the middle of a smooth one), 3 × 3 k-points centred on Γ, Gaussian smearing of 0.15 eV extrapolated to zero, and a dipole correction. Sites and saddles were run without spin, unless a test of each found a lower magnetic state. Each site and saddle is converged to 0.03 eV/Å on DFT's own forces, and each saddle's DFT curvature along its path is negative or nearly zero, unless a doubt says otherwise. Forces had an SCF tolerance of 1e-6 eV an atom, which is looser than the default. Each energy had the default, and the program's search for lower electronic states. In a magnetic slab that search keeps the order of the slab's moments.", "r²SCAN+rVV10": "Converged in the same way in the same cell, with a cutoff of 510 eV. Its points began at rev-vdW-DF2's, and it had no search of its own for other sites or paths.", "RPBE": "Converged in the same way in the same cell, with a cutoff of 510 eV. Its points began at rev-vdW-DF2's, and it had no search of its own for other sites or paths.", "search": "The learned potential PET-MAD-S v1.6.0 and then PET-OMAD-S v1.0.0, corrected to this case's 64 rev-vdW-DF2 points, proposed the structures. From 9 unlike places it found 1 site and traced 2 paths between sites. Exchange with the surface's atoms isn't covered. Every energy here is DFT's, but which sites a saddle joins, and the stability of each point in other directions, rest on that corrected potential.", "left_out": "The energies have no zero-point or thermal part, and no spin–orbit coupling. The cell is neutral, and the surface has no defects but those named."}, "known_errors": ["Against 87 measured barriers on flat faces, mostly of metals, r²SCAN+rVV10's median error is 26% (0.08 eV), more often too high than too low, which misses our mark of 20%. Between cases that share an adatom or a substrate and differ by over 0.1 eV, it has the right order in 169 of 186 pairs, with a mean error of 47% of the mean difference. The measurements have errors too, and those of different laboratories sometimes differ severalfold. Only 9 of them aren't on metals (Ge(001), Si(001), TiO2(110), graphene), and there the median error is 31% (0.09 eV), or 26% in PBEsol.", "Against 26 measured adsorption energies of metal atoms, nearly all on metals, r²SCAN+rVV10's median error is 26% (0.53 eV; always guessing the measured median gives 15%), and it binds too strongly in 21. That misses our mark of 10%.", "A harder search from other starts, begun on another potential, was made for 19 random cases of this sort (4 slower ones, on the less symmetric faces above all, had not ended, and may do worse). It changed 1 of 18 barriers by over 0.03 eV (+0.12 eV), and 3 more had a value in only one of the searches. Rearranged structures are only met by chance, and it met one over 0.1 eV below the usual search's lowest in 4 of those cases. In one its lowest site was 0.1 eV (3%) lower.", "Thicker or wider slabs of this sort weren't tried with an adatom."], "meanings": "An adsorption energy is from the clean slab and the free atom, and is negative where the atom binds. A barrier for hopping is the highest saddle on the lowest route that was found from the adatom's lowest site to a copy of it, less that site's energy. A structure counts as rearranged, and not as a site, if an atom of the slab has left its place, or if the adatom lies over 2 Å below where it would touch the slab from above (by covalent radii).", "doubts": ["Some of these results are doubtful; see the notes after them."], "energies_eV": {"barrier for hopping, in any other direction": {"rev-vdW-DF2": 1.435, "r²SCAN+rVV10": 1.428, "RPBE": 1.331}, "adsorption energy": {"rev-vdW-DF2": -4.521, "r²SCAN+rVV10": -4.803, "RPBE": -3.702}}, "not_found": ["rev-vdW-DF2 has no barrier for hopping in the easiest direction, as it didn't converge on a saddle at the top of the path."], "agreement_between_methods": ["The adsorption energy spans 1.101 eV among these 3 methods, or 25% of their mean size.", "They agree on the sign of each energy that more than one of them gives."], "rates_per_second": {"about": "At 25, 100, 250 and 400 °C, for crossing one copy of that saddle from the site that its barrier counts from, by transition-state theory with no tunnelling or recrossing. Every method takes rev-vdW-DF2's prefactors, which treat the adatom alone, on a held slab, as a quantum harmonic oscillator. The prefactors haven't been checked against measurements, and an error of 0.1 eV in a barrier changes a rate 49-fold at 25 °C and 5.6-fold at 400 °C.", "hopping, in any other direction": {"prefactor": "5.1e12, 5.1e12, 5.1e12, 5.1e12 (from vibrations of 2.0, 2.7 and 4.2 THz at the site, and 1.0 and 4.7 THz across the saddle)", "rev-vdW-DF2": "2.8e-12, 2.1e-7, 7.6e-2, 9.1e1", "r²SCAN+rVV10": "3.7e-12, 2.6e-7, 8.9e-2, 1.0e2", "RPBE": "1.6e-10, 5.4e-6, 7.6e-1, 5.5e2", "fastest_over_slowest": "57, 25, 10, 6"}}, "routes_in_rev-vdW-DF2": {"barrier for hopping, in any other direction": "On the corrected potential the route has 1 move, of 4.3 Å, and advances by (3.0, 3.0) Å."}, "sites_and_saddles_in_rev-vdW-DF2": {"lowest site": {"nearest_neighbours_A": "2 W at 2.73, 2 W at 2.81", "height_over_the_clean_slab's_outermost_atom_A": 1.53, "most_displaced_atom_of_the_slab": "W, by 0.06 Å", "adatom's_Bader_charge_e": -0.53, "adatom's_Hirshfeld_moment_muB": 0.0, "change_in_the_work_function_eV": 0.06, "atoms_around_the_adatom_A": "Pd 0.00 0.00 0.00; W -1.47 1.47 -1.76; W 1.47 -1.47 -1.76; W -1.49 -1.49 -1.86; W 1.49 1.49 -1.86; N 0.00 -3.05 -1.56; N -3.05 0.00 -1.56; N 0.00 3.05 -1.56; N 3.05 0.00 -1.56; W 0.00 0.00 -3.57"}, "saddle of the hop in another direction": {"energy_over_the_lowest_site_eV": 1.435, "nearest_neighbours_A": "1 N at 2.43, 1 W at 2.49", "height_over_the_clean_slab's_outermost_atom_A": 1.88, "most_displaced_atom_of_the_slab": "N, by 0.29 Å", "adatom's_Bader_charge_e": -0.34, "adatom's_Hirshfeld_moment_muB": 0.0, "change_in_the_work_function_eV": 0.11, "adatom's_rough_share_of_the_motion_along_the_path": 0.93, "atoms_around_the_adatom_A": "Pd 0.00 0.00 0.00; N -0.78 0.78 -2.16; W 0.76 -0.76 -2.25; W -2.26 -0.81 -2.11; W 0.81 2.26 -2.11; N 2.29 -2.29 -1.91; W -2.26 2.26 -2.26"}}, "clean_surface": {"work_function_eV": {"rev-vdW-DF2": 4.22, "r²SCAN+rVV10": 3.87, "RPBE": 3.7}, "top_layer's_d_band_centre_from_the_Fermi_level_eV": {"rev-vdW-DF2": {"W": -0.22}}, "largest_Hirshfeld_moment_of_an_atom_muB": {"rev-vdW-DF2": 0.0, "r²SCAN+rVV10": 0.42, "RPBE": 0.0}}, "free_atom": {"moment_muB": {"rev-vdW-DF2": 0.0, "r²SCAN+rVV10": 0.0, "RPBE": 0.0}}, "notes_on_the_results": {"doubts": ["The clean slab is magnetic in r²SCAN+rVV10 (up to 0.42 μB on an atom), but not in rev-vdW-DF2 and RPBE. That magnetism may be an error of the functional, which its values then carry."]}, "run_times": ["r²SCAN+rVV10 relaxation of a clean slab (96 atoms): 4,241 s on 16 vCPUs (AMD EPYC).", "rev-vdW-DF2 relaxation of a clean slab, 2 runs (96 atoms): 83 to 609 s each on 16 vCPUs (AMD EPYC).", "search for sites and paths on the learned potential PET-MAD-S v1.6.0 (97 atoms): 441 s on 8 vCPUs (AMD EPYC).", "rev-vdW-DF2 single points that steer the search in the DFT code, 6 runs (97 atoms): 62 to 542 s each on 16 vCPUs (AMD EPYC, Intel Xeon).", "search for sites and paths on the learned potential PET-OMAD-S v1.0.0, corrected to the DFT points so far, 5 runs (97 atoms): 184 to 400 s each on 8 vCPUs (AMD EPYC, Intel Xeon).", "rev-vdW-DF2 points that settle a minimum, and its search for lower states, in the DFT code (97 atoms): 641 s on 16 vCPUs (AMD EPYC).", "rev-vdW-DF2 points that settle a saddle, and its search for lower states, in the DFT code, 7 runs (97 atoms): 524 to 6,540 s each on 16 vCPUs (AMD EPYC, Intel Xeon).", "rev-vdW-DF2 single point of a clean slab, with the search for lower states, in the DFT code (96 atoms): 494 s on 16 vCPUs (AMD EPYC).", "rev-vdW-DF2 states of a free atom in the DFT code (1 atoms): 38 s on 8 vCPUs (AMD EPYC).", "rev-vdW-DF2 single points for the adatom's vibrations in the DFT code, 2 runs (97 atoms): 494 to 537 s each on 16 vCPUs (AMD EPYC 9755).", "r²SCAN+rVV10 single point of a clean slab, with the search for lower states, in the DFT code (96 atoms): 2,862 s on 16 vCPUs (AMD EPYC).", "r²SCAN+rVV10 states of a free atom in the DFT code (1 atoms): 108 s on 8 vCPUs (AMD EPYC).", "r²SCAN+rVV10 points that settle a minimum, and its search for lower states, in the DFT code (97 atoms): 1,829 s on 32 vCPUs (AMD EPYC).", "r²SCAN+rVV10 points that settle a saddle, and its search for lower states, in the DFT code (97 atoms): 1,609 s on 32 vCPUs (AMD EPYC).", "RPBE relaxation of a clean slab, 2 runs (96 atoms): 103 to 472 s each on 16 vCPUs (AMD EPYC).", "RPBE single point of a clean slab, with the search for lower states, in the DFT code (96 atoms): 574 s on 16 vCPUs (AMD EPYC).", "RPBE states of a free atom in the DFT code (1 atoms): 17 s on 8 vCPUs (AMD EPYC).", "RPBE points that settle a minimum, and its search for lower states, in the DFT code (97 atoms): 586 s on 16 vCPUs (AMD EPYC).", "RPBE points that settle a saddle, and its search for lower states, in the DFT code (97 atoms): 1,228 s on 16 vCPUs (Intel Xeon)."]}